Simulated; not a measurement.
{"formula": "Cs2TeCl6", "space_group": "Fm-3m", "property": "refractive index and optical absorption", "method": {"name": "r²SCAN+rVV10 by independent particles, moved to HSE06's gap, without excitons, local fields, phonons or spin–orbit coupling", "program": "dft", "known_error": "In our tests on 54 crystals with direct gaps over 1.2 eV, it missed the refractive index measured below the gap by 3% on average, while Abbe numbers were about a quarter too high, and absorption near the edge was often only half the measured."}, "notes": ["The onsets share the error of HSE06's gap. In our tests on 150 semiconductors to which it gave 1 to 4 eV, HSE06 missed the measured gap by 0.3 eV on average, and was up to about 1 eV too narrow in ionic ones.", "The remaining notes are on the crystal's structure and ground state.", "The gap of a halide in r²SCAN+rVV10 is typically 25 to 35% too narrow, by our tests.", "With spin–orbit coupling a gap in r²SCAN+rVV10 is usually too narrow, so it needn't be nearer the real one than the gap without."], "caution": "Some of these results are doubtful; see the notes after them.", "values": {"refractive_index_at_long_wavelengths": 1.99, "electronic_permittivity": 3.97, "refractive_index_at_589_nm": 2.09, "abbe_number": 12, "onset_of_direct_absorption_at_1_per_μm_eV": 3.52, "onset_above_band_gap_eV": 0.23, "onset_of_direct_absorption_at_10_per_μm_eV": 3.59, "direct_absorption_at_589_nm_per_μm": 0, "efficiency_of_an_ideal_solar_cell_0.5_μm_thick_by_direct_absorption_percent": 1.1}, "structure": {"cell": {"a": 10.37}, "sites": [["Cs", "8c", 0.25, 0.25, 0.25], ["Te", "4a", 0, 0, 0], ["Cl", "24e", 0.2462, 0, 0]], "relaxed_in": "r²SCAN+rVV10", "starting_structure": "a measured one from the Crystallography Open Database"}, "ground_state": {"method": "r²SCAN+rVV10", "program": "dft", "energy_above_hull_meV_per_atom": 0, "magnetic_order": "none"}, "notes_on_the_results": {"notes": ["Every transition is moved up by 0.54 eV, which makes the least direct gap 3.52 eV, as in HSE06. The band gap in HSE06 is 3.29 eV, and without phonons nothing is absorbed between the two.", "The transition across r²SCAN+rVV10's least direct gap, at L, is allowed: its Kane energy 2|p|²/m is 1.58 eV, as a mean over polarisations.", "Up to 11 eV, the mean ε₂, smoothed, has peaks of 3.8 at 3.8 eV, 5.6 at 4.3 eV, 6.5 at 6.0 eV and 4.6 at 9.3 eV.", "Spin–orbit coupling, which is left out, narrows the least direct gap by 0.12 eV, and may move the onsets by as much."]}, "run_times": {"this_property": ["HSE06 single point (9 atoms, 4×4×4 k-mesh): 9 s on 16 vCPUs (AMD EPYC).", "r²SCAN+rVV10 single point with independent-particle optics, 2 runs (9 atoms, 4×4×4 k-mesh): 9 s (1 k-point for the optics, 21 empty bands) and 73 s (49 empty bands) on 4 vCPUs (AMD EPYC).", "Together these used 7.9 vCPU-minutes."]}}